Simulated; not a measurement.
{"formula": "SrH2BrF8", "space_group": "P-1", "property": "magnetic ground state among collinear orders", "method": {"name": "r²SCAN", "program": "dft", "known_error": "On insulators without a U in our tests, it told rightly whether a magnet has a net moment or is an antiferromagnet in 124 of 135, missed measured ordered moments by 0.4 μB on average, and gave an order to 9 of 22 that really have none. Its competing phases and elements may have used any of our builds. Put on one zero, their energies agreed within 0.13 meV per atom in nine of ten, but about one magnetic run in fifty ended in another state."}, "notes": ["The moments are spins alone, and a site's is that within a sphere whose radius is about 0.4 of its atom's shortest bond.", "A label such as F3 counts that element's sites, in the structure's order."], "caution": "Some of these results are doubtful; see the notes after them.", "values": {"magnetic_order": "antiferromagnetic", "kind_of_order_is_decided_in_this_method": true, "net_moment_μB_per_formula_unit": 0.0, "site_moments_μB": {"Br": [0.24, -0.24], "F3": [0.05, -0.05], "F2": [0.07, -0.07], "F1": [0.07, -0.07]}, "list_of_orders": [{"order": "the ground state's order (spins opposed in all of the Br–Br pairs at 4.34 Å, none at 5.91 Å and all at 6.73 Å)", "energy_meV_per_magnetic_atom": -4.0}, {"order": "spins opposed in all of the Br–Br pairs at 4.34 Å, all at 5.91 Å and all at 6.73 Å", "energy_meV_per_magnetic_atom": -3.7}, {"order": "spins opposed in all of the Br–Br pairs at 4.34 Å, all at 5.91 Å and none at 6.73 Å", "energy_meV_per_magnetic_atom": -3.3}, {"order": "spins opposed in all of the Br–Br pairs at 4.34 Å, none at 5.91 Å and none at 6.73 Å", "energy_meV_per_magnetic_atom": -3.1}, {"order": "parallel spins", "energy_meV_per_magnetic_atom": 0}]}, "structure": {"cell": {"a": 4.342, "b": 5.907, "c": 6.728, "alpha": 77.71, "beta": 96.63, "gamma": 106.53}, "sites": [["Sr", "1a", 0, 0, 0], ["H", "2i", 0.3169, 0.6341, 0.8861], ["Br", "1g", 0, -0.5, 0.5], ["F", "2i", 0.2376, 0.3576, 0.3796], ["F", "2i", 0.2178, 0.4306, 0.8677], ["F", "2i", 0.2212, 0.8082, 0.3722], ["F", "2i", 0.3947, 0.825, 0.8923]], "relaxed_in": "r²SCAN", "starting_structure": "a calculated one from the Alexandria database"}, "ground_state": {"method": "r²SCAN", "program": "dft", "energy_above_hull_meV_per_atom": 95}, "notes_on_the_results": {"notes": ["By their coarse meshes of k-points, the list's energies can be several meV off.", "Spins are opposed in all of the Br–Br pairs at 4.34 Å and in none at 5.91 Å. The spins form alternating (1 0 −1) layers, 3.6 Å apart.", "This is the lowest state found from 13 collinear starts. The list's distances and energies, per Br, are from rougher runs with fewer k-points, on the structure relaxed from parallel spins. With the full k-points, and relaxed only where that promised a gain, this state lies 4.0 meV per Br below parallel spins. Relaxing this order promised next to no gain, so its structure is the one to which the parallel start relaxed. The list leaves out further states, from −0.8 up.", "Where a spin is spread over several atoms, as here, the gap in r²SCAN was typically about half of HSE06's in our tests."]}}